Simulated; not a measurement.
{"material": "amorphous SiO₂/largely crystalline HfO₂ with an oxide layer of 75% Ge and 25% Po", "family": "dipole layers between amorphous silica and largely crystalline hafnia", "design": {"dopant": "Po", "codopant": "Ge", "share": 75}, "added_cations_1e14_per_cm2": {"Ge": 5.44, "Po": 1.81}, "method": "Learned potentials made this structure. NEP89 quenched the two films, and PET-MAD relaxed them, and then, with every mass set to 25 u, melted the middle of the stack at 5000 K, held it at 3200 K for 4.5 ps, cooled it to 1400 K in 9 ps and then to 100 K, and relaxed it. r²SCAN at 500 eV (PAW, Γ point, dipole correction) then relaxed it for up to 12 steps, towards 0.12 eV/Å. Atoms tagged 0 stayed where the potentials put them, and those tagged 2 moved as one body. The undoped stacks' and crystalline oxides' values were calculated beforehand in the DFT code, with the same PAW files. A threshold shift is the vacuum step of a blank, which is the same stack with a layer of HfO₂, less this stack's.", "check_against_measurements": "This method missed its check: for six elements, differences between mean shifts were 0.32 V off, where 0.25 was allowed and predicting no change gives 0.44. That supports a large change's direction, and not its size. The other quantities are unchecked. No measured shift was compared for Ge. No measured shift was compared for Po.", "limits": "There is no silicon channel, gate metal or fixed charge, and the layer was put at the interface by hand. The potentials have no explicit long-range electrostatics. PET-MAD's energies favour large dipoles more than r²SCAN's do, so it probably exaggerates differences between layers. The slab's free faces can set its gap. The melt's height is fixed by an assumed volume for each oxide, which the added thickness mostly repeats.", "note": "This is one small glass. Its step scatters from glass to glass by 0.6 to 1.2 V, depending on the layer, so only the mean of many is a prediction. A state's shares are as the DFT code divides it among the atoms, and another division would give other shares.", "zero_of_the_shifts": "The blank only adds HfO₂ to HfO₂, which should shift nothing, yet its vacuum step lies 0.26 ± 0.05 V from that of the stack with no layer, for an unknown cause. So the zero of these shifts is unsure by about that much, and those from the blank were mostly more negative than the measured ones.", "threshold_shift_of_all_cells_V": {"mean": -0.609, "standard_error": 0.074, "cells": 126, "mean_from_the_stack_with_no_layer": -0.348}, "left_out_of_the_mean_because": "the gap was under 0.2 eV", "r2SCAN": {"vacuum_step_hafnia_less_silica_eV": -2.586, "slab_gap_eV": 0.108, "highest_filled_state_shares": {"Si": 0.06, "O": 0.94, "Hf": 0.0, "Po": 0.0, "Ge": 0.0}, "lowest_empty_state_shares": {"Si": 0.0, "O": 0.48, "Hf": 0.07, "Po": 0.36, "Ge": 0.09}, "threshold_shift_V": 1.181, "largest_force_left_eV_per_angstrom": 0.036, "dopants": {"Ge": {"effective_coordination_number": 4.12, "oxygen_bond_angstrom": 1.777, "share_of_its_oxygens_on_Si": 0.35, "share_of_its_oxygens_on_Hf": 0.57}, "Po": {"effective_coordination_number": 3.48, "oxygen_bond_angstrom": 2.067, "share_of_its_oxygens_on_Si": 0.0, "share_of_its_oxygens_on_Hf": 0.71}}, "Si_O_Si_bridges": 41, "oxygens_on_one_Si": 14, "O_O_bonds": 0}, "structure_from_the_learned_potentials": {"cell_angstrom": [10.5, 10.5, 29.0], "elements": "Si O Si O O Si Si O Si O O O O Si O Si O O O O Si O Si O O Si Si Si O O O O Si O O Si O O O Si O O O Si O Si O O O O O O O Si Si O O O O O O O Si Si Si O Si O O Si O O O Hf O O O Hf Hf O Hf O O O O O O O O O O Hf O O O Hf O O O Hf O O O O O Hf O O O Hf O Hf O Hf Hf O Hf O O O O O Hf Hf O Hf Hf O O O Hf O Hf Hf O O Hf O O O Hf O Hf Hf Po O O O Ge O O Ge O O Po Ge O Ge Ge O O O O O O Ge O O", "tags": "000011000110111111111010000111101010110101001101010011001110000000001100122111212212122122211111112122112221221221221211122211112212211221222111111111111111111111111111", "positions_angstrom": [[4.75, 7.036, 8.516], [2.42, 5.132, 5.771], [0.911, 1.338, 6.036], [9.968, 1.146, 5.266], [8.679, 8.266, 11.978], [7.452, 5.783, 9.268], [4.015, 5.354, 6.148], [6.361, 6.863, 8.726], [9.177, 10.267, 5.7], [10.195, 8.193, 9.692], [7.052, 1.18, 9.575], [8.077, 5.046, 7.869], [10.385, 4.196, 9.802], [4.055, 0.632, 10.808], [6.595, 5.132, 10.585], [9.6, 7.4, 10.955], [2.353, 4.025, 10.438], [9.188, 5.687, 18.297], [2.612, 1.336, 10.935], [2.124, 8.779, 9.208], [1.382, 4.618, 9.26], [4.184, 5.686, 7.757], [4.869, 8.252, 11.042], [8.884, 2.545, 7.981], [4.571, 6.675, 5.36], [6.017, 2.934, 6.123], [1.333, 4.062, 6.364], [8.285, 1.322, 10.55], [4.04, 9.606, 11.433], [7.095, 5.81, 13.341], [6.314, 8.881, 10.524], [9.097, 10.41, 7.34], [9.874, 3.597, 11.204], [2.568, 8.235, 5.379], [2.914, 3.111, 12.864], [8.727, 3.839, 7.008], [0.238, 6.913, 12.017], [4.548, 0.715, 9.278], [7.56, 3.459, 5.919], [6.627, 6.051, 14.9], [10.188, 4.301, 6.371], [1.358, 9.275, 18.1], [1.618, 2.688, 5.53], [0.97, 7.788, 8.732], [1.301, 6.194, 8.981], [0.698, 6.789, 13.578], [4.386, 8.223, 7.456], [0.534, 2.581, 11.73], [6.209, 0.022, 7.375], [9.63, 0.825, 9.79], [0.701, 8.116, 7.197], [10.209, 9.089, 5.179], [9.576, 4.588, 12.431], [2.126, 2.778, 11.47], [6.171, 10.5, 5.745], [0.667, 1.459, 7.635], [8.694, 6.307, 10.166], [5.007, 4.465, 12.612], [4.115, 7.372, 9.931], [5.818, 1.536, 5.284], [7.659, 10.104, 5.169], [1.819, 3.884, 7.886], [4.148, 8.184, 5.834], [5.887, 1.155, 8.485], [1.2, 8.951, 5.893], [4.926, 4.071, 5.731], [9.696, 1.158, 8.225], [5.078, 9.391, 5.244], [8.466, 2.835, 11.038], [6.05, 5.601, 12.054], [1.77, 10.483, 5.905], [5.759, 2.565, 7.694], [1.525, 6.246, 18.293], [4.27, 2.522, 23.406], [0.27, 9.526, 21.818], [4.277, 7.546, 19.985], [5.11, 1.628, 11.636], [1.012, 9.21, 16.041], [6.936, 7.772, 22.304], [6.786, 0.69, 20.117], [4.273, 6.021, 23.405], [3.127, 0.773, 23.828], [7.138, 9.231, 17.899], [5.569, 7.771, 23.776], [7.106, 2.631, 17.733], [0.272, 6.024, 21.818], [5.52, 9.525, 21.82], [2.79, 4.543, 16.103], [0.317, 4.272, 23.773], [8.046, 2.522, 22.015], [8.048, 6.023, 22.013], [8.2, 7.262, 17.709], [6.869, 7.727, 20.207], [5.554, 9.731, 15.638], [6.661, 4.712, 15.782], [5.558, 5.952, 19.713], [1.388, 7.851, 20.222], [1.185, 0.88, 20.165], [8.376, 4.273, 23.826], [0.058, 6.204, 19.662], [5.518, 2.524, 21.819], [3.128, 7.773, 23.827], [1.276, 4.269, 20.088], [9.441, 8.774, 16.696], [0.267, 2.521, 21.815], [9.522, 2.521, 23.402], [3.126, 4.273, 23.831], [6.193, 6.746, 17.94], [5.568, 4.271, 23.775], [9.524, 9.522, 23.406], [0.271, 0.487, 15.666], [9.521, 6.021, 23.403], [0.32, 0.774, 23.775], [5.236, 8.081, 16.593], [1.685, 4.273, 22.302], [2.798, 9.523, 22.016], [5.865, 9.354, 19.679], [5.52, 6.022, 21.818], [0.374, 2.963, 14.497], [9.46, 7.954, 19.343], [0.845, 8.188, 14.367], [8.378, 0.774, 23.83], [4.272, 9.523, 23.405], [6.935, 0.773, 22.304], [5.25, 7.042, 12.084], [2.861, 7.962, 18.648], [3.605, 5.118, 14.428], [9.323, 0.272, 18.674], [2.795, 2.523, 22.017], [2.799, 6.022, 22.016], [7.603, 2.536, 19.552], [5.568, 0.774, 23.777], [1.685, 0.772, 22.301], [2.479, 4.488, 18.049], [4.505, 9.274, 18.22], [8.047, 9.523, 22.022], [1.687, 7.772, 22.302], [4.823, 1.724, 16.729], [8.378, 7.77, 23.83], [0.319, 7.774, 23.774], [6.934, 4.272, 22.302], [9.511, 2.879, 19.427], [0.141, 9.59, 19.678], [6.48, 2.755, 15.886], [9.475, 1.379, 14.387], [4.63, 3.29, 14.723], [4.024, 0.891, 13.897], [6.46, 1.639, 14.045], [0.689, 2.549, 19.688], [8.094, 0.418, 11.87], [3.359, 7.448, 16.801], [5.627, 0.09, 14.179], [10.167, 5.919, 14.601], [8.086, 0.853, 15.981], [3.083, 1.6, 15.773], [9.76, 4.302, 14.144], [2.108, 5.994, 13.557], [7.36, 9.341, 11.833], [8.505, 10.199, 17.256], [4.148, 4.819, 18.947], [6.314, 9.32, 13.215], [7.315, 7.259, 15.742], [8.432, 3.244, 14.762], [2.772, 10.108, 15.944], [6.851, 4.319, 20.162], [4.679, 2.603, 13.046], [1.66, 2.661, 18.156], [5.018, 6.519, 14.933]]}, "structure_after_r2SCAN": {"cell_angstrom": [10.5, 10.5, 29.0], "elements": "Si O Si O O Si Si O Si O O O O Si O Si O O O O Si O Si O O Si Si Si O O O O Si O O Si O O O Si O O O Si O Si O O O O O O O Si Si O O O O O O O Si Si Si O Si O O Si O O O Hf O O O Hf Hf O Hf O O O O O O O O O O Hf O O O Hf O O O Hf O O O O O Hf O O O Hf O Hf O Hf Hf O Hf O O O O O Hf Hf O Hf Hf O O O Hf O Hf Hf O O Hf O O O Hf O Hf Hf Po O O O Ge O O Ge O O Po Ge O Ge Ge O O O O O O Ge O O", "tags": "000011000110111111111010000111101010110101001101010011001110000000001100122111212212122122211111112122112221221221221211122211112212211221222111111111111111111111111111", "positions_angstrom": [[4.75, 7.036, 8.516], [2.42, 5.132, 5.771], [0.911, 1.338, 6.036], [9.968, 1.146, 5.266], [8.623, 8.19, 11.946], [7.432, 5.764, 9.255], [4.015, 5.354, 6.148], [6.361, 6.863, 8.726], [9.177, 10.267, 5.7], [10.082, 8.133, 9.616], [7.029, 1.167, 9.596], [8.077, 5.046, 7.869], [10.36, 4.117, 9.791], [4.013, 0.601, 10.773], [6.528, 5.113, 10.564], [9.569, 7.359, 10.899], [2.306, 4.009, 10.446], [9.072, 5.708, 18.309], [2.582, 1.32, 10.947], [2.098, 8.687, 9.298], [1.343, 4.605, 9.247], [4.184, 5.686, 7.757], [4.828, 8.232, 11.028], [8.884, 2.545, 7.981], [4.571, 6.675, 5.36], [6.017, 2.934, 6.123], [1.333, 4.062, 6.364], [8.275, 1.299, 10.548], [4.026, 9.596, 11.443], [7.043, 5.765, 13.338], [6.263, 8.881, 10.506], [9.097, 10.41, 7.34], [9.85, 3.566, 11.2], [2.568, 8.235, 5.379], [2.877, 3.106, 12.863], [8.727, 3.839, 7.008], [0.199, 6.897, 11.997], [4.532, 0.717, 9.262], [7.56, 3.459, 5.919], [6.561, 6.027, 14.884], [10.188, 4.301, 6.371], [1.264, 9.275, 18.064], [1.618, 2.688, 5.53], [0.97, 7.788, 8.732], [1.195, 6.153, 8.97], [0.632, 6.774, 13.551], [4.386, 8.223, 7.456], [0.5, 2.551, 11.766], [6.209, 0.022, 7.375], [9.623, 0.834, 9.794], [0.701, 8.116, 7.197], [10.209, 9.089, 5.179], [9.566, 4.574, 12.422], [2.082, 2.76, 11.46], [6.171, 10.5, 5.745], [0.667, 1.459, 7.635], [8.659, 6.199, 10.215], [4.96, 4.457, 12.584], [4.133, 7.287, 9.952], [5.818, 1.536, 5.284], [7.659, 10.104, 5.169], [1.819, 3.884, 7.886], [4.148, 8.184, 5.834], [5.887, 1.155, 8.485], [1.2, 8.951, 5.893], [4.926, 4.071, 5.731], [9.696, 1.158, 8.225], [5.078, 9.391, 5.244], [8.44, 2.795, 11.095], [6.01, 5.599, 12.026], [1.77, 10.483, 5.905], [5.759, 2.565, 7.694], [1.402, 6.258, 18.255], [4.133, 2.561, 23.389], [0.133, 9.564, 21.801], [4.171, 7.6, 19.974], [5.073, 1.604, 11.616], [0.914, 9.226, 16.002], [6.799, 7.811, 22.286], [6.66, 0.718, 20.105], [4.136, 6.059, 23.388], [2.99, 0.811, 23.811], [7.036, 9.261, 17.882], [5.432, 7.809, 23.759], [7.004, 2.616, 17.724], [0.135, 6.063, 21.8], [5.384, 9.563, 21.802], [2.768, 4.485, 16.048], [0.18, 4.31, 23.756], [7.909, 2.561, 21.997], [7.912, 6.061, 21.996], [8.1, 7.287, 17.705], [6.755, 7.768, 20.189], [5.44, 9.699, 15.581], [6.601, 4.699, 15.786], [5.428, 5.988, 19.697], [1.29, 7.879, 20.2], [1.069, 0.923, 20.142], [8.24, 4.311, 23.808], [-0.044, 6.233, 19.645], [5.381, 2.562, 21.802], [2.992, 7.812, 23.81], [1.142, 4.301, 20.076], [9.332, 8.787, 16.663], [0.13, 2.56, 21.798], [9.385, 2.56, 23.385], [2.989, 4.312, 23.813], [6.096, 6.772, 17.937], [5.431, 4.31, 23.758], [9.388, 9.56, 23.389], [0.159, 0.474, 15.579], [9.384, 6.06, 23.386], [0.183, 0.812, 23.758], [5.131, 8.058, 16.551], [1.548, 4.311, 22.285], [2.662, 9.562, 21.998], [5.739, 9.38, 19.649], [5.384, 6.06, 21.801], [0.289, 2.923, 14.516], [9.367, 7.985, 19.321], [0.775, 8.165, 14.361], [8.242, 0.813, 23.813], [4.135, 9.561, 23.387], [6.798, 0.811, 22.287], [5.236, 7.054, 12.113], [2.761, 7.964, 18.606], [3.554, 5.074, 14.347], [9.249, 0.274, 18.629], [2.659, 2.562, 22.0], [2.662, 6.06, 21.999], [7.457, 2.569, 19.549], [5.432, 0.813, 23.76], [1.548, 0.81, 22.284], [2.362, 4.517, 17.968], [4.394, 9.267, 18.168], [7.91, 9.561, 22.005], [1.55, 7.811, 22.284], [4.748, 1.703, 16.684], [8.241, 7.808, 23.812], [0.182, 7.812, 23.757], [6.797, 4.311, 22.284], [9.369, 2.874, 19.419], [0.054, 9.617, 19.646], [6.426, 2.736, 15.859], [9.368, 1.384, 14.339], [4.603, 3.255, 14.682], [3.973, 0.863, 13.857], [6.419, 1.603, 14.022], [0.559, 2.588, 19.65], [8.097, 0.368, 11.857], [3.258, 7.409, 16.774], [5.583, 0.053, 14.12], [10.116, 5.898, 14.593], [8.008, 0.873, 15.949], [3.055, 1.568, 15.681], [9.707, 4.282, 14.128], [2.041, 5.974, 13.563], [7.342, 9.296, 11.792], [8.401, 10.214, 17.225], [4.0, 4.889, 18.916], [6.362, 9.299, 13.227], [7.232, 7.242, 15.732], [8.354, 3.231, 14.728], [2.678, 10.116, 15.917], [6.712, 4.364, 20.146], [4.65, 2.596, 12.997], [1.517, 2.708, 18.122], [4.948, 6.477, 14.914]]}, "run_times": ["melt and quench of 2 cells with the learned potential PET-MAD, 64 runs (168 atoms): 3,401 to 5,595 s each on 4 vCPUs (AMD EPYC, Intel Xeon).", "r²SCAN relaxation, 128 runs (168 atoms): 415 to 2,333 s each on 16 vCPUs (AMD EPYC, Intel Xeon).", "HSE06 single point, 4 runs (168 atoms): 967 to 1,011 s each on 16 vCPUs (AMD EPYC)."]}